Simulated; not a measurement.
{"formula": "BaCaZnP2", "space_group": "Cmc2_1", "property": "point defect", "of": {"defect": "Fe on Zn's site"}, "method": {"name": "r²SCAN+rVV10 supercell at one k-point, searched from several starting structures in PBEsol, corrected for its size, and set against HSE06's band edges", "program": "VASP 6.6.1, with our DFT code for the band edges and the permittivity, and pydefect 0.10.1 for the correction", "known_error": "Twenty-nine levels of Ti to Cu, nearly all in tetrahedral semiconductors, were 0.2 eV from measured ones on average, but both in gaps of over 3.5 eV were 0.8 too high; formation energies were 0.5 eV off for Schottky and Frenkel pairs, nearly all in halides, and a like calculation of neutral oxygen vacancies was 0.8 eV off."}, "notes": ["Charges from +4 to −2 were calculated, in a supercell of 50 atoms whose images lie 10.9 Å apart. There, at one mean-value k-point, away from Γ, VASP relaxed 34 defect structures with PBEsol, and then, with r²SCAN+rVV10, the best at each charge that the defect held. A relaxation stops, often at its first step in the second functional, once it is predicted to gain under 4 meV more in the first or 8 meV in the second, and that gain is counted. One that runs out of steps may have up to 50 meV left. The size correction (after Kumagai and Oba) uses a static permittivity of 15.6 to 18.4 by axis.", "Where Fe has a partly filled d or f shell, its levels are less sure, since r²SCAN misplaces such a shell."], "caution": "Some of these results are doubtful; see the notes after them.", "values": {"host_band_gap_eV": 1.19, "stable_charges": [1, 0, -1], "transition_levels": [{"charges": "+1/0", "above_valence_band_eV": 0.51, "below_conduction_band_eV": 0.69}, {"charges": "0/-1", "above_valence_band_eV": 1.12, "below_conduction_band_eV": 0.07}], "formation_energy_with_fermi_level_at_valence_band_top_eV": {"+3": 0.9, "+2": 0.29, "+1": 0.07, "0": 0.58, "-1": 1.7, "-2": 3.6}, "formation_energy_with_fermi_level_in_mid_gap_eV": 0.58, "growth_for_these_energies": {"favours_the_defect": "most", "chemical_potentials_from_elements_at_0_K_eV": {"Fe": -0.34, "Zn": -0.74}, "in_equilibrium_with": ["solid BaCa₂P₂ (structure by analogy)", "solid BaFe₂P₂ from the Materials Project"]}, "unpaired_electrons": {"+1": 5, "0": 4, "-1": 3}, "capture_of_a_carrier": {"charge_before": 1, "captures": "electron", "zero_phonon_line_eV": 0.69, "relaxation_energy_eV": 0.23, "mean_phonon_energy_meV": 25, "huang_rhys_factor": 9.0, "classical_barrier_to_nonradiative_capture_eV": 0.23, "emission_peak_if_radiative_eV": 0.46, "emission_width_at_300_K_eV": 0.27}}, "structure": {"cell": {"a": 4.205, "b": 16.826, "c": 6.932}, "sites": [["Ba", "4a", 0, 0.2021, 0], ["Ca", "4a", 0, 0.0251, 0.2988], ["Zn", "4a", 0, 0.4114, 0.1404], ["P", "4a", 0, 0.1563, 0.5543], ["P", "4a", 0, 0.446, 0.5078]], "relaxed_in": "r²SCAN+rVV10", "starting_structure": "a calculated one from the Open Quantum Materials Database"}, "ground_state": {"method": "r²SCAN+rVV10", "program": "our DFT code", "energy_above_hull_meV_per_atom": 0, "magnetic_order": "none"}, "notes_on_the_results": {"notes": ["Aligned by the mean electrostatic potential, HSE06's valence-band top lies 0.23 eV below r²SCAN+rVV10's, and its conduction-band bottom 0.15 eV above r²SCAN+rVV10's, whose gap is 0.82 eV with the supercell's settings. Unless it is said below, a deep level stays put while those edges move, so its depth changes by that edge's shift.", "At a charge of 0, with four unpaired electrons and 92% of the atoms' spin on one Fe, it has 4 P at 2.42 to 2.54 Å, where Zn had 4 P at 2.46 to 2.61 Å. At a charge of −1, with three unpaired electrons and 96% of the atoms' spin on one Fe, it has 4 P at 2.44 to 2.57 Å, where Zn had 4 P at 2.46 to 2.61 Å. At a charge of +1, with five unpaired electrons and 84% of the atoms' spin on one Fe, it has 4 P at 2.40 to 2.43 Å, where Zn had 4 P at 2.46 to 2.61 Å.", "At a charge of +1 the defect can capture an electron from the conduction-band bottom, which frees 0.69 eV. The atoms then move, by 2.2 amu^½ Å in mass-weighted distance, and give 0.23 eV to phonons, so the emission peaks at 0.46 eV. Of that relaxation, 0.09 eV is the correction for the cell's size, mostly for the ions' polarisation beyond it. The motion and its forces are only those within the cell. By the forces that set off that motion, the phonons' mean energy is 25 meV, and so the Huang–Rhys factor is 9.0. That makes the band 0.18 eV wide at half its height in the cold, and 0.27 eV at 300 K. The two states' parabolas cross 0.23 eV up, which is the classical barrier to capture without light. Any error in HSE06's gap passes into these energies. Stiff modes rule the phonons' mean energy, so the Huang–Rhys factor is a lower bound. This isn't the light of a transition within Fe's own d or f shells, which wasn't calculated. In our tests in GaN, this method's emission peaks were 0.15 to 0.9 eV too low.", "With the Fermi level at the valence-band top, the formation energy is 1.65 eV at a charge of +4. By these runs that charge is never stable, and in a larger cell the defect may not keep it.", "At a charge of +3, +2 and −2, where it isn't stable, the last carriers may be the band's own, which only so small a cell holds near the defect. The level (0/−1) lies inside r²SCAN's own conduction band, and would leave the gap if it moved with that edge to HSE06's. The level (0/−1) lies so near the conduction-band bottom that the charge −1 may not be stable. An electron that might trap itself beside it wasn't sought. Only the nearest neighbours are listed, so longer bonds may be left out.", "The remaining notes are on the crystal's structure and ground state.", "At its size, the gap in r²SCAN+rVV10 is typically 20 to 40% too narrow, by our tests, and can be under half the real one."]}, "run_times": {"this_property": ["Our DFT code, r²SCAN single point, 2 runs (10 atoms): 11 s (48 k-points) and 21 s (162 k-points) on 4 vCPUs (AMD EPYC).", "Our DFT code, r²SCAN single point with band energies (10 atoms, 135 k-points, bands at 99 k-points): 15 s on 16 vCPUs (AMD EPYC).", "Our DFT code, r²SCAN single point with band energies (10 atoms, 135 k-points, bands at 8 k-points): 18 s on 4 vCPUs (AMD EPYC).", "Our DFT code, HSE06 single point (10 atoms, 80 k-points): 99 s on 16 vCPUs (AMD EPYC).", "Our DFT code, r²SCAN single point with band energies (10 atoms, 135 k-points, bands at 4 k-points): 17 s on 4 vCPUs (AMD EPYC).", "Our DFT code, r²SCAN DFPT Γ-point phonons, permittivity and Born charges with their ground state (10 atoms, 135 k-points, further k-points of its own for the field's response): 72 s on 16 vCPUs (AMD EPYC).", "pydefect, finite-size charge corrections, 38 runs: 1 to 3 s each on 4 vCPUs, summing to 70 s.", "Its runs, timed or not, include those on the perfect crystal, and any on an element, but not those behind its hull of competing phases."]}}